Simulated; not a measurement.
{"material": "amorphous WO₃", "defect": "S in place of O", "method": "These results are calculated by density functional theory, in the hybrid HSE06 unless a key names another functional. The film is modelled by 6 periodic cells, with no surface, which were chosen from 7 for a low energy and a wide gap. First the learned potential PET-MAD-S 1.6 quenched them from the melt at about 70 K/ps, with springs to keep hot anions from pairing. r²SCAN then aged each by keeping whichever of over 100 local disturbances lowered it, and r²SCAN+rVV10 relaxed it to zero stress. Plain r²SCAN then relaxed its atoms once more. Each site is a random O atom of a cell. The film only relaxes about the defect, and isn't melted or annealed with it, so an impurity that was there during growth may be bonded otherwise. Our plane-wave PAW DFT code relaxed each charge at fixed volume and spin, first in r²SCAN (500 eV) from distorted starts and from the neighbouring charges' structures, and then in HSE06 (450 eV) from the best of those, at Γ. Spin–orbit coupling and zero-point motion are left out. Charged cells have Kumagai and Oba's correction, and vertical levels that of Gake et al., both in our own code, with the film's dielectric constants from perturbation theory in r²SCAN, at Γ in one to three of its cells.", "known_error": "In our tests, mostly on vacancies, H and main-group guests in oxides and nitrides, a site's thermodynamic level in HSE06 moved by 0.05 eV in VASP at the same structures (root mean square), by 0.2 in a cell four times as large, and by 0.2 with 60% more starts, which moved a mean of six sites by 0.1. Most hardly moved, and a few by 1 eV or more. Those starts moved HSE06's vertical levels by 0.4 eV, and formation energies in both HSE06 and r²SCAN by 0.2, apart from two sites in Si₃N₄. Where we compared them, HSE06's gaps of such cells lay from about 1.5 eV under measured ones (SiO₂ and AlN) to about 1 over (Nb₂O₅), so whether a level near an edge is in a real film's gap isn't settled.", "check_against_measurements": "In HSE06, eleven vertical levels in amorphous oxides were 0.9 eV from measured absorption, photoemission and detrapping energies (root mean square), which misses our bar of 0.6, though an absorption also has the attraction that these leave out. The error in a change was 1.2 eV, against 2.1 for predicting none. HSE06's thermodynamic levels in two silicate glasses failed against redox potentials in melts: under 80% of pairs were in order, and changes were worse than predicting none. A melt compensates each charge and these cells don't, and the errors follow the defect's charge, by about 1 eV for each unit.", "definitions": "A level is the Fermi level at which two relaxed charges are equal in energy, whatever barrier lies between them. A vertical level keeps the atoms of its first charge, and has no attraction between electron and hole. Each method's edges are its own highest filled and lowest empty levels of the same cell with nothing added. They can be tail states, and they and the film's own traps can lie on the miscoordinated atoms that a fast quench leaves. U is the level at which a charge gains an electron less that at which it loses one. It is given only at sites where every carrier is on or beside the defect, so its mean needn't be the difference of the mean levels. A carrier counts as spread if under about half of it lies in a sphere of 15 atoms' volume. So small a cell can't hold a shallow, hydrogen-like state. A state with no unpaired electron is spin-restricted. Each method has its own state of each charge, which is the lowest that it found, except that one with a spread carrier has to be 0.7 eV lower to count, and one with a carrier trapped elsewhere 0.5 eV. Charges that weren't tried can be lower, as the film itself can trap further carriers. A bond is any contact within 0.45 Å of the covalent radii's sum that no third atom bridges at over 80°. Formation energies have the Fermi level at the method's own valence edge, and exchange atoms with orthorhombic S₈ and O₂ molecules. They leave out what the glass itself gained, where undoing the defect shows a gain. An atom's spin or share is that in its Voronoi cell.", "charges_tried": ["+2", "+1", "0", "−1"], "site": "6 of 6", "place_angstrom": [7.07, 1.95, 2.59], "bonds_of_the_O_that_was_there_in_r2scan": "W at 1.76, W at 2.30 Å", "the_host_cells_atoms_by_number_of_bonds_in_r2scan": {"O": {"1": 21, "2": 57, "3": 3}, "W": {"4": 4, "5": 10, "6": 13}}, "structure_before_relaxing_made_from_the_r2scan_host": {"lattice_angstrom": [[12.818, -0.626, 0.386], [-0.634, 13.418, -0.146], [0.397, -0.143, 13.068]], "positions_angstrom": {"O1": [1.51, 5.16, 4.54], "O2": [4.55, 10.48, 3.05], "O3": [9.74, 9.79, 2.03], "O4": [10.99, 12.22, 1.37], "O5": [0.11, 6.34, 6.6], "O6": [12.67, 10.28, 1.4], "O7": [3.08, 13.55, 7.87], "O8": [0.74, 8.16, 2.77], "O9": [7.07, 10.0, 2.17], "O10": [9.64, 12.09, 12.38], "O11": [1.46, 9.26, 10.87], "O12": [0.06, 8.62, 5.39], "O13": [5.07, 10.85, 0.42], "O14": [7.03, 4.53, 1.47], "O15": [9.37, 3.43, 2.21], "O16": [4.3, 1.3, 5.7], "O17": [1.73, 8.74, 7.62], "O18": [1.25, 0.39, 7.02], "O19": [3.68, 3.66, 4.48], "O20": [5.0, 13.12, 2.47], "O21": [11.99, 0.79, 12.95], "O22": [4.02, 8.7, 11.58], "O23": [7.78, 6.25, 3.57], "O24": [12.68, 12.21, 3.57], "O25": [4.4, 11.35, 11.08], "O26": [12.05, 1.22, 8.35], "O27": [1.98, 10.83, 3.9], "O28": [2.11, 11.34, 6.67], "O29": [3.83, 9.26, 5.94], "O30": [6.47, 2.17, 0.2], "O31": [-1.19, 9.17, 7.66], "O32": [0.16, 3.59, 6.24], "O33": [1.64, 0.34, 9.79], "O34": [12.13, 8.07, 13.01], "O35": [10.97, 7.43, 2.47], "O36": [5.68, 8.25, 3.86], "O37": [4.65, 11.35, 7.49], "O38": [1.65, 1.95, 4.9], "O39": [4.26, 2.11, 2.54], "O40": [10.07, 9.41, 12.48], "O41": [11.84, 9.55, 3.78], "O42": [2.25, 11.33, 9.26], "O43": [6.48, 0.33, 7.08], "O44": [8.61, 3.79, -0.59], "O45": [3.12, 0.14, 3.64], "O46": [8.27, 9.63, 4.52], "O47": [7.62, 7.46, 6.26], "O48": [11.5, 10.67, 6.2], "O49": [10.76, 1.0, 2.56], "O50": [3.85, 9.32, 8.99], "O51": [3.88, 8.53, 1.45], "O52": [2.83, 11.77, 1.5], "O53": [11.77, -0.79, 10.61], "O54": [11.85, 0.47, 5.69], "O55": [2.2, 6.17, 1.03], "O56": [5.01, 5.5, 3.34], "O57": [4.21, 12.28, 4.95], "O58": [10.28, 10.19, 9.89], "O59": [10.66, 4.45, 6.4], "O60": [8.38, 12.39, 1.83], "O61": [3.65, 6.07, 6.01], "O62": [10.01, 11.61, 3.8], "O63": [8.9, 14.14, 9.65], "O64": [2.97, 7.12, 3.47], "O65": [6.19, 7.43, 1.42], "O66": [2.41, 10.97, 12.31], "O67": [12.0, 5.85, 4.47], "O68": [-0.27, 11.7, 8.21], "O69": [11.75, 3.27, 4.19], "O70": [9.22, 2.01, 4.72], "O71": [12.84, 6.61, 9.52], "O72": [10.3, 7.69, 5.16], "O73": [7.84, -1.38, 4.37], "O74": [8.83, 7.29, 0.8], "O75": [4.69, 13.44, 13.09], "O76": [9.98, 12.03, 7.99], "O77": [1.44, 8.76, 0.42], "O78": [9.42, 1.2, 13.67], "O79": [9.31, 9.51, 7.31], "O80": [12.42, 10.51, 11.88], "W81": [10.42, 0.08, 0.76], "W82": [8.84, 8.55, 5.81], "W83": [10.17, 8.3, 1.12], "W84": [11.03, 10.37, 7.79], "W85": [3.24, 5.53, 4.47], "W86": [8.04, 2.96, 0.77], "W87": [10.68, 10.76, 11.52], "W88": [5.53, 9.05, 2.37], "W89": [1.42, 12.69, 8.39], "W90": [2.29, 7.68, 1.8], "W91": [10.35, 13.43, 9.11], "W92": [3.25, 9.88, 10.64], "W93": [4.38, 12.97, 6.67], "W94": [8.23, 11.22, 3.16], "W95": [5.67, 1.24, 1.8], "W96": [0.79, 9.82, 12.6], "W97": [4.19, 11.71, 12.94], "W98": [12.21, 4.47, 5.7], "W99": [10.27, 2.46, 3.47], "W100": [3.35, 1.84, 4.35], "W101": [12.07, 7.75, 4.24], "W102": [3.25, 11.8, 3.35], "W103": [0.23, 1.73, 6.3], "W104": [11.56, 11.19, 2.84], "W105": [6.52, 5.95, 2.47], "W106": [3.18, 10.04, 7.29], "W107": [0.15, 7.91, 7.59], "S108": [7.07, 1.95, 2.59]}}, "gap_in_hse06_ev": 3.77, "gap_in_r2scan_ev": 2.73, "levels": [{"charges": "+2/+1", "above_valence_edge_in_hse06_ev": 2.85, "below_conduction_edge_in_hse06_ev": 0.91, "above_valence_edge_in_r2scan_ev": 2.14, "notes_on_hse06": ["Here the spin changes on the atoms beside the S, and hardly on the S itself."]}, {"charges": "+1/0", "above_valence_edge_in_hse06_ev": 2.36, "below_conduction_edge_in_hse06_ev": 1.4, "above_valence_edge_in_r2scan_ev": 1.47, "notes_on_hse06": ["Here the spin changes on the atoms beside the S, and hardly on the S itself."]}, {"charges": "0/−1", "above_valence_edge_in_hse06_ev": 3.3, "below_conduction_edge_in_hse06_ev": 0.46, "above_valence_edge_in_r2scan_ev": 2.85, "notes_on_hse06": ["Here a carrier lies mainly on the film's atoms beyond the defect's first neighbours at charge −1, in a trap that the film has anyway or that the defect made."]}, {"charges": "+2/0", "above_valence_edge_in_hse06_ev": 2.61, "below_conduction_edge_in_hse06_ev": 1.16, "above_valence_edge_in_r2scan_ev": 1.8}], "vertical_levels": [{"from_charge": "+1", "to_charge": "+2", "above_valence_edge_in_hse06_ev": 1.62, "below_conduction_edge_in_hse06_ev": 2.14}, {"from_charge": "0", "to_charge": "+1", "above_valence_edge_in_hse06_ev": 0.35, "below_conduction_edge_in_hse06_ev": 3.42}], "u_by_charge_in_hse06_ev": {"+1": -0.49}, "states_in_hse06": [{"charge": "+2", "unpaired_electrons": 0, "carriers": "on or beside the defect", "lowest_of_the_charges_tried_at_fermi_levels": "below 2.61 eV", "formation_energy_in_r2scan_ev": -1.09, "correction_included_in_hse06_ev": 0.3, "bonds_of_the_added_S": "O at 1.62, W at 2.37 Å", "new_bonds_between_anions": ["O23–S108 at 1.62 Å"], "unpaired_electrons_tried_in_either_method": [0, 2], "starts": {"HSE06": 1, "r²SCAN": 22}, "largest_force_ev_per_angstrom": 0.018, "relaxed_positions_of_atoms_that_moved_over_0.15_angstrom": {"O1": [1.14, 5.15, 4.6], "O3": [9.85, 9.67, 1.95], "O4": [11.0, 12.2, 1.54], "O5": [-0.09, 6.34, 6.74], "O6": [12.81, 10.51, 1.45], "O7": [3.03, 13.63, 7.74], "O8": [0.7, 7.8, 2.78], "O9": [7.04, 10.1, 2.33], "O10": [9.7, 11.99, 12.5], "O11": [1.6, 9.44, 10.99], "O13": [5.15, 11.2, 0.33], "O14": [7.94, 4.85, 0.76], "O15": [9.57, 3.41, 1.97], "O16": [4.36, 1.42, 5.55], "O19": [3.62, 3.76, 4.22], "O20": [6.14, 15.33, 2.18], "O22": [4.21, 9.03, 11.62], "O23": [5.5, 5.34, 0.19], "O24": [12.63, 12.15, 3.79], "O25": [4.36, 11.7, 11.08], "O27": [1.98, 10.73, 3.79], "O30": [6.75, 2.66, -0.17], "O32": [0.0, 3.59, 6.31], "O34": [12.24, 8.23, 13.16], "O35": [10.91, 7.28, 2.37], "O36": [5.72, 8.03, 3.56], "O39": [4.09, 2.04, 2.4], "O41": [11.95, 9.42, 3.63], "O44": [9.37, 3.41, -1.05], "O46": [8.11, 9.77, 4.7], "O50": [3.87, 9.5, 9.04], "O52": [3.03, 12.14, 1.54], "O55": [2.1, 6.3, 0.68], "O56": [7.23, 6.52, -1.54], "O59": [10.43, 4.39, 6.64], "O61": [3.34, 6.03, 6.02], "O62": [9.99, 11.46, 3.88], "O63": [8.79, 14.07, 9.54], "O64": [3.05, 6.69, 3.22], "O65": [6.28, 7.91, 0.87], "O66": [2.51, 11.15, 12.44], "O67": [11.69, 5.85, 4.65], "O69": [11.5, 3.29, 4.37], "O70": [8.91, 2.08, 4.42], "O71": [12.99, 6.66, 9.67], "O72": [10.25, 7.9, 5.02], "O73": [7.79, -1.16, 4.44], "O74": [8.78, 7.26, 0.62], "O75": [4.79, 13.82, 13.11], "O77": [1.47, 8.95, 0.57], "O79": [9.33, 9.38, 7.42], "W85": [2.85, 5.41, 4.53], "W86": [8.51, 3.06, 0.33], "W88": [5.56, 9.0, 2.22], "W92": [3.32, 10.11, 10.68], "W94": [8.14, 11.31, 3.32], "W95": [5.51, 2.11, 1.22], "W96": [0.9, 10.04, 12.71], "W97": [4.26, 12.05, 12.93], "W98": [11.93, 4.46, 5.9], "W105": [7.08, 6.37, 0.12], "S108": [4.69, 4.34, 1.18]}}, {"charge": "+1", "unpaired_electrons": 1, "carriers": "on or beside the defect", "formation_energy_in_r2scan_ev": 1.04, "correction_included_in_hse06_ev": 0.12, "bonds_of_the_added_S": "O at 1.64, W at 2.31 Å", "new_bonds_between_anions": ["O23–S108 at 1.64 Å"], "atoms_with_most_spin": [{"atom": "W95", "spin": 0.62, "from_the_added_atom_angstrom": 2.3, "bonds": "O at 1.69, O at 1.99, O at 1.99, O at 2.00, S at 2.31 Å"}], "unpaired_electrons_tried_in_either_method": [1], "starts": {"HSE06": 1, "r²SCAN": 21}, "largest_force_ev_per_angstrom": 0.027, "relaxed_positions_of_atoms_that_moved_over_0.15_angstrom": {"O1": [1.07, 5.12, 4.58], "O2": [4.53, 10.5, 2.9], "O3": [9.85, 9.67, 1.95], "O4": [10.98, 12.2, 1.56], "O5": [-0.11, 6.34, 6.74], "O6": [12.8, 10.51, 1.48], "O7": [3.05, 13.64, 7.67], "O8": [0.68, 7.81, 2.8], "O9": [7.03, 10.09, 2.38], "O10": [9.71, 11.99, 12.5], "O11": [1.63, 9.46, 11.02], "O13": [5.19, 11.45, 0.32], "O14": [7.89, 4.85, 0.7], "O15": [9.51, 3.41, 1.98], "O16": [4.47, 1.38, 5.47], "O18": [1.21, 0.35, 6.88], "O19": [3.58, 3.78, 4.38], "O20": [6.15, 15.64, 2.14], "O22": [4.26, 9.16, 11.66], "O23": [5.44, 5.43, 0.15], "O24": [12.6, 12.15, 3.81], "O25": [4.29, 11.81, 11.08], "O27": [1.96, 10.66, 3.76], "O30": [6.79, 2.61, -0.29], "O32": [-0.05, 3.58, 6.3], "O33": [1.63, 0.45, 9.61], "O34": [12.26, 8.23, 13.18], "O35": [10.91, 7.27, 2.38], "O36": [5.69, 8.04, 3.65], "O39": [4.05, 2.01, 2.53], "O41": [11.93, 9.41, 3.65], "O42": [2.26, 11.48, 9.22], "O44": [9.39, 3.39, -1.04], "O45": [3.01, 0.03, 3.83], "O46": [8.08, 9.8, 4.75], "O48": [11.43, 10.53, 6.21], "O50": [3.88, 9.53, 9.07], "O51": [3.86, 8.4, 1.55], "O52": [3.0, 12.18, 1.57], "O55": [2.05, 6.31, 0.69], "O56": [7.2, 6.61, -1.54], "O59": [10.4, 4.42, 6.68], "O61": [3.19, 6.08, 6.09], "O62": [9.96, 11.45, 3.9], "O64": [3.01, 6.65, 3.24], "O65": [6.32, 7.91, 0.95], "O66": [2.47, 11.21, 12.46], "O67": [11.66, 5.86, 4.67], "O69": [11.41, 3.31, 4.38], "O70": [8.85, 2.06, 4.41], "O71": [12.99, 6.65, 9.66], "O72": [10.22, 7.92, 5.03], "O73": [7.78, -1.13, 4.45], "O74": [8.8, 7.26, 0.6], "O75": [4.63, 13.95, 13.11], "O77": [1.5, 8.99, 0.61], "O79": [9.34, 9.4, 7.45], "W85": [2.79, 5.41, 4.59], "W86": [8.47, 3.04, 0.31], "W92": [3.33, 10.18, 10.7], "W94": [8.12, 11.32, 3.34], "W95": [5.5, 2.28, 1.19], "W96": [0.93, 10.06, 12.74], "W97": [4.22, 12.19, 12.94], "W98": [11.89, 4.45, 5.91], "W99": [10.13, 2.47, 3.4], "W105": [7.07, 6.39, 0.11], "S108": [4.64, 4.43, 1.17]}}, {"charge": "0", "unpaired_electrons": 0, "lowest_of_the_charges_tried_at_fermi_levels": "above 2.61 eV and below 3.30 eV", "formation_energy_in_r2scan_ev": 2.51, "bonds_of_the_added_S": "W at 2.10 Å", "other_minima": [{"uncorrected_energy_over_this_in_hse06_ev": 0.47, "unpaired_electrons": 0}], "unpaired_electrons_tried_in_either_method": [0, 2], "starts": {"HSE06": 2, "r²SCAN": 13}, "largest_force_ev_per_angstrom": 0.033, "relaxed_positions_of_atoms_that_moved_over_0.15_angstrom": {"O1": [1.02, 5.01, 4.4], "O2": [4.43, 10.33, 2.98], "O4": [10.87, 12.24, 1.53], "O5": [-0.06, 6.31, 6.63], "O6": [12.73, 10.51, 1.43], "O8": [0.75, 7.86, 2.82], "O9": [6.94, 10.23, 2.44], "O11": [1.53, 9.46, 11.0], "O13": [5.05, 10.99, 0.48], "O14": [7.61, 4.91, 0.18], "O15": [9.34, 3.54, 1.81], "O16": [4.47, 1.3, 5.54], "O19": [3.51, 3.6, 4.01], "O20": [5.94, 16.42, 1.82], "O21": [11.81, 0.79, 13.02], "O22": [4.1, 8.94, 11.66], "O23": [5.35, 6.16, -0.63], "O24": [12.57, 12.22, 3.69], "O25": [4.4, 11.58, 11.17], "O27": [1.91, 10.55, 3.88], "O30": [6.67, 2.3, -0.42], "O32": [-0.13, 3.55, 6.17], "O34": [12.2, 8.21, 13.13], "O36": [5.86, 7.86, 3.19], "O39": [4.4, 1.59, 2.64], "O41": [11.92, 9.46, 3.64], "O44": [9.21, 3.22, -1.11], "O45": [2.95, -0.09, 3.89], "O46": [8.06, 9.78, 4.76], "O51": [3.86, 8.35, 1.42], "O52": [2.94, 12.01, 1.64], "O55": [1.97, 6.31, 0.61], "O56": [7.56, 7.01, -1.88], "O59": [10.39, 4.5, 6.63], "O60": [8.36, 12.44, 2.04], "O61": [3.22, 5.77, 5.89], "O62": [9.95, 11.47, 3.93], "O63": [8.9, 14.16, 9.47], "O64": [3.03, 6.55, 3.12], "O65": [6.42, 8.29, 0.56], "O66": [2.46, 11.15, 12.44], "O67": [11.68, 5.9, 4.61], "O69": [11.21, 3.38, 4.29], "O70": [8.64, 2.14, 4.2], "O72": [10.24, 7.93, 5.02], "O73": [7.82, -1.1, 4.59], "O75": [4.77, 13.62, 13.19], "O77": [1.44, 8.97, 0.6], "O78": [9.22, 1.11, 13.75], "O79": [9.35, 9.42, 7.43], "W81": [10.23, 0.1, 0.83], "W85": [2.75, 5.23, 4.36], "W86": [8.18, 3.14, 0.21], "W88": [5.61, 9.03, 2.01], "W90": [2.23, 7.58, 1.67], "W92": [3.29, 10.08, 10.72], "W94": [8.1, 11.35, 3.41], "W95": [5.33, 2.2, 1.04], "W96": [0.82, 10.0, 12.72], "W97": [4.22, 11.91, 13.03], "W98": [11.85, 4.46, 5.8], "W99": [9.95, 2.59, 3.24], "W100": [3.41, 1.62, 4.21], "W102": [3.19, 11.55, 3.45], "W105": [6.96, 6.63, -0.35], "S108": [3.94, 3.62, 0.35]}}, {"charge": "−1", "unpaired_electrons": 1, "carriers": "some trapped elsewhere in the film", "lowest_of_the_charges_tried_at_fermi_levels": "above 3.30 eV", "formation_energy_in_r2scan_ev": 5.36, "correction_included_in_hse06_ev": -0.06, "bonds_of_the_added_S": "W at 2.10 Å", "atoms_with_most_spin": [{"atom": "W96", "spin": 0.6, "from_the_added_atom_angstrom": 7.4, "bonds": "O at 1.78, O at 1.90, O at 1.94, O at 1.95, O at 2.08, O at 2.09 Å"}, {"atom": "W90", "spin": 0.11, "from_the_added_atom_angstrom": 4.6, "bonds": "O at 1.68, O at 1.84, O at 1.85, O at 1.93, O at 2.00 Å"}], "other_minima": [{"uncorrected_energy_over_this_in_hse06_ev": 0.62, "unpaired_electrons": 1, "carriers": "on or beside the defect"}], "unpaired_electrons_tried_in_either_method": [1], "starts": {"HSE06": 2, "r²SCAN": 15}, "largest_force_ev_per_angstrom": 0.032, "relaxed_positions_of_atoms_that_moved_over_0.15_angstrom": {"O1": [0.99, 5.01, 4.37], "O2": [4.49, 10.35, 3.0], "O3": [9.84, 9.69, 1.96], "O4": [10.87, 12.26, 1.56], "O5": [-0.05, 6.29, 6.64], "O6": [12.72, 10.5, 1.44], "O7": [3.06, 13.59, 7.72], "O8": [0.73, 7.81, 2.83], "O9": [6.97, 10.22, 2.42], "O11": [1.54, 9.46, 10.99], "O14": [7.65, 4.88, 0.16], "O15": [9.35, 3.54, 1.82], "O16": [4.46, 1.33, 5.52], "O19": [3.48, 3.59, 3.93], "O20": [5.95, 16.41, 1.78], "O21": [11.83, 0.8, 13.06], "O22": [4.1, 8.89, 11.63], "O23": [5.4, 6.14, -0.59], "O24": [12.55, 12.17, 3.72], "O25": [4.46, 11.54, 11.14], "O27": [1.94, 10.53, 3.85], "O29": [3.95, 9.25, 6.04], "O30": [6.7, 2.27, -0.44], "O32": [-0.1, 3.54, 6.17], "O36": [5.91, 7.85, 3.2], "O39": [4.42, 1.58, 2.61], "O41": [11.93, 9.44, 3.66], "O44": [9.25, 3.18, -1.11], "O45": [2.95, -0.09, 3.86], "O46": [8.04, 9.77, 4.76], "O48": [11.5, 10.53, 6.26], "O51": [3.9, 8.35, 1.45], "O52": [2.99, 12.01, 1.63], "O53": [11.59, -0.73, 10.63], "O55": [2.03, 6.31, 0.57], "O56": [7.57, 6.99, -1.91], "O59": [10.4, 4.45, 6.68], "O60": [8.36, 12.45, 2.07], "O61": [3.21, 5.73, 5.85], "O62": [9.93, 11.44, 3.94], "O63": [8.84, 14.18, 9.36], "O64": [3.01, 6.55, 3.11], "O65": [6.46, 8.27, 0.56], "O66": [2.53, 11.15, 12.43], "O67": [11.64, 5.88, 4.65], "O69": [11.19, 3.37, 4.32], "O70": [8.62, 2.14, 4.2], "O72": [10.23, 7.93, 5.04], "O73": [7.78, -1.12, 4.59], "O75": [4.8, 13.6, 13.17], "O77": [1.45, 8.94, 0.6], "O78": [9.23, 1.1, 13.78], "O79": [9.34, 9.42, 7.43], "W81": [10.25, 0.1, 0.85], "W85": [2.72, 5.22, 4.32], "W86": [8.21, 3.12, 0.21], "W88": [5.62, 8.99, 2.01], "W90": [2.21, 7.61, 1.61], "W92": [3.29, 10.06, 10.73], "W94": [8.08, 11.34, 3.41], "W95": [5.35, 2.18, 1.01], "W96": [0.79, 10.04, 12.7], "W97": [4.25, 11.88, 13.01], "W98": [11.85, 4.45, 5.82], "W99": [9.94, 2.59, 3.26], "W100": [3.4, 1.62, 4.18], "W102": [3.22, 11.54, 3.43], "W105": [7.01, 6.62, -0.36], "S108": [3.95, 3.58, 0.3]}}]}